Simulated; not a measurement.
{"case": "Sb in place of Si at the interface of SiO₂ on Si(110), graded model", "method": "The results below are calculated by density functional theory, and not measured. Each follows the name of its functional. The learned potential PET-MAD relaxed 288 starting structures. From its lowest and displacements of the best, r²SCAN in our DFT code (PAW, 500 eV, Gaussian smearing of 0.1 eV) relaxed 30 to 0.02 eV/Å on a shifted 3×3 k-mesh, and gave the listed sites' values on 6×5. The slab has a dipole correction. Its two ends are held, at the distance that PET-MAD's relaxation or else the clean cell gave, unless r²SCAN's stress across it was over 0.3 GPa and so reset that. HSE06, also in our DFT code, ran on the whole cell at r²SCAN's structures. Its value is its difference from r²SCAN on 3×3, added to r²SCAN's. Taking that on 2×2 instead moves the energies and shifts that are given by up to 0.02 eV. For the lower density, only each region's lowest site, and any undistorted rival of a distorted one, were relaxed again by r²SCAN in a wider cell, with spin where they had it and values on 3×3. The meshes leave a change of under about 0.03 eV between the densities unresolved. A site has spin only where a moment is given, but HSE06 also allows it on the others that have no wide gap. Nothing has spin–orbit coupling.", "check_against_measurements": "This method failed its check against measurements: at Si/SiO₂, r²SCAN missed six segregation energies from silicon's interior by 0.46 eV (root mean square), binding all five donors and acceptors 0.4 to 0.5 eV too weakly, and HSE06 did no better. Four energies that involve the oxide's interior put the dopant 2.5 to 4.6 eV too high there, and five potential steps missed measured changes in the band offset, mostly at unknown densities of dopant, by 1.06 eV, against 0.64 eV for guessing no change. No measurement tested the offsets themselves, which site is lowest, or any interface but SiO₂ on Si and on SiC.", "numerical_checks": "In 13 cases at insulators, r²SCAN single points in VASP came within 0.06 eV of our DFT code's for one segregation energy each and any shift, and a finer k-mesh moved those by up to 0.03 eV. A longer search found one lower site for that energy, of N by 0.18 eV, and a form of Se in Si that only a dense sheet can take.", "limits": "This is one ordered interface at 0 K, with one dopant atom in each cell. It has no steps, dislocations, vacancies, clusters or second phases, which can dominate a real sample, and nothing tests whether so much of the dopant would dissolve.", "interface": "Calculated figures here are r²SCAN's, unless another method is named. The slab has 30 Å of Si(110), at r²SCAN's lattice constant (a = 5.444 Å), under 16 Å of SiO₂. The oxide is one small network of SiO₄ tetrahedra, of about 2.3 g/cm³ on average, which stands in for the glass but repeats with the cell. The middle of its widest cage is about 2.9 Å from the nearest atom. No bond dangles, and hydrogen closes both outer faces. The cell has six Si atoms that bond both to O and to the semiconductor, with which they are counted. They lie over 1.9 Å of height, and of them four have one O neighbour and two have three O neighbours. Three O atoms each bridge two of them. It is from 176 networks that were annealed by switching bonds under a model of springs. Of the denser ones with this bonding, the learned potential PET-MAD picked and annealed four of low energy, and r²SCAN's energies chose among those. A real interface has many local structures, and this is only one. It was relaxed in r²SCAN with its top free, and its outer atoms at both ends are held from then on. Two dozen coolings of 3 ps with PET-MAD, which began at 700 to 1900 K, all returned to it.", "definitions": "The segregation energy is that of the cell with Sb on the lowest site found at the interface, less that with it on the lowest found in one side's interior, both in place of Si. It is negative where the dopant prefers the interface, which reaches from about 4.1 Å under the boundary to 3.4 Å over it. The boundary is the height at which Si, below, meets SiO₂. The energies in sites count from that lowest site at the interface. Every cell is neutral and has one dopant, so in an interior too the dopants form a sheet. Its carriers can pass to the other side, 1 to 2 nm away, so that reference isn't a bulk crystal's at a set Fermi level. The shift, or potential step, is the rise that the dopant gives to the bands of SiO₂ against those of Si, from the electrostatic potential at each side's deep atoms. Sb was also tried in place of O or as an interstitial, with DFT only where the potential put that near the lowest. Sites that replace different atoms are compared at the chemical potentials that the crystals Si and SiO₂ set, which is the oxygen-poor limit, with silica or germania in the quartz form.", "warnings": ["Some of these results are doubtful; see the notes after them."], "dopant_density_in_1e14_per_cm2": 1.59, "segregation_energy_eV": {"from the interior of Si": {"r2SCAN": -0.1, "HSE06": -0.09}, "from the interior of SiO₂": {"r2SCAN": null, "HSE06": null}}, "potential_step_eV": {"r2SCAN": -0.56, "HSE06": -0.55}, "lowest_site_at_the_interface": {"relaxed_in": "r2SCAN", "place": "the second atomic layer of Si", "sort": "in place of Si", "height_over_the_boundary_A": -3.1, "neighbours": "4 Si at 2.58 to 2.64 Å", "replaces_atom": 8}, "partition_energy_eV": {"inside SiO₂ less inside Si": {"r2SCAN": null, "HSE06": null}}, "at_a_lower_density_in_r2SCAN": {"dopant_density_in_1e14_per_cm2": 0.8, "segregation_energy_eV": {"from the interior of Si": -0.11, "from the interior of SiO₂": null}, "potential_step_eV": -0.46, "neighbours_at_the_interface": "4 Si at 2.58 to 2.63 Å"}, "over_all_sorts_of_site_in_r2SCAN": {"lowest_sort": {"at the interface": "in place of O", "inside Si": "in place of Si"}, "segregation_energy_eV": {"from the interior of Si": -0.22}, "potential_step_eV": -0.14}, "sites": [{"relaxed_in": "r2SCAN", "place": "the interior of Si", "sort": "in place of Si", "height_over_the_boundary_A": -14.7, "neighbours": "4 Si at 2.56 to 2.58 Å", "replaces_atom": 43, "counts_as_the_interface": false, "energy_eV": {"r2SCAN": 0.1, "HSE06": 0.09}}, {"relaxed_in": "r2SCAN", "place": "the fifth atomic layer of Si", "sort": "in place of Si", "height_over_the_boundary_A": -8.9, "neighbours": "4 Si at 2.56 to 2.58 Å", "replaces_atom": 25, "counts_as_the_interface": false, "energy_eV": {"r2SCAN": 0.12}, "raises_the_upper_ends_levels_against_the_lowers_by_eV": {"r2SCAN": -0.26}}, {"relaxed_in": "r2SCAN", "place": "the second atomic layer of Si", "sort": "in place of Si", "height_over_the_boundary_A": -3.2, "neighbours": "4 Si at 2.56 to 2.62 Å", "replaces_atom": 7, "counts_as_the_interface": true, "energy_eV": {"r2SCAN": 0.13}, "potential_step_eV": {"r2SCAN": -0.57}}, {"relaxed_in": "r2SCAN", "place": "the second atomic layer of Si", "sort": "in place of Si", "height_over_the_boundary_A": -3.1, "neighbours": "4 Si at 2.58 to 2.64 Å", "replaces_atom": 8, "counts_as_the_interface": true, "energy_eV": {"r2SCAN": 0.0, "HSE06": 0.0}, "potential_step_eV": {"r2SCAN": -0.56, "HSE06": -0.55}}, {"relaxed_in": "r2SCAN", "place": "the second atomic layer of Si", "sort": "in place of Si", "height_over_the_boundary_A": -3.0, "neighbours": "4 Si at 2.58 to 2.65 Å", "replaces_atom": 11, "counts_as_the_interface": true, "energy_eV": {"r2SCAN": 0.03, "HSE06": 0.04}, "potential_step_eV": {"r2SCAN": -0.65, "HSE06": -0.66}}, {"relaxed_in": "r2SCAN", "place": "the first atomic layer of Si", "sort": "in place of Si", "height_over_the_boundary_A": -1.3, "neighbours": "1 O at 2.02 Å and 3 Si at 2.58 to 2.63 Å", "replaces_atom": 115, "counts_as_the_interface": true, "energy_eV": {"r2SCAN": 1.08}, "potential_step_eV": {"r2SCAN": -0.46}}, {"relaxed_in": "r2SCAN", "place": "the second atomic layer of Si", "sort": "in place of Si", "height_over_the_boundary_A": -1.2, "neighbours": "4 Si at 2.57 to 2.62 Å", "replaces_atom": 112, "counts_as_the_interface": true, "energy_eV": {"r2SCAN": 0.07}, "potential_step_eV": {"r2SCAN": -0.97}}, {"relaxed_in": "r2SCAN", "place": "the interface", "sort": "in place of O", "height_over_the_boundary_A": 0.9, "neighbours": "2 Si at 2.50 to 2.57 Å", "replaces_atom": 159, "moved_off_that_site_A": 1.2, "moment_muB": {"r2SCAN": 1.0}, "counts_as_the_interface": true, "energy_eV": {"r2SCAN": -0.12, "HSE06": -0.07}, "potential_step_eV": {"r2SCAN": -0.14, "HSE06": -0.15}}, {"relaxed_in": "r2SCAN", "place": "the interior of SiO₂", "sort": "in place of O", "height_over_the_boundary_A": 8.4, "neighbours": "2 Si at 2.49 to 2.51 Å", "replaces_atom": 155, "moved_off_that_site_A": 1.2, "moment_muB": {"r2SCAN": 1.0}, "counts_as_the_interface": false, "energy_eV": {"r2SCAN": 1.2}, "raises_the_upper_ends_levels_against_the_lowers_by_eV": {"r2SCAN": -0.16}}, {"relaxed_in": "r2SCAN", "place": "the interior of SiO₂", "sort": "in place of Si", "height_over_the_boundary_A": 9.7, "neighbours": "4 O at 1.91 to 2.00 Å", "replaces_atom": 3, "moment_muB": {"r2SCAN": 1.0}, "counts_as_the_interface": false, "energy_eV": {"r2SCAN": 5.44, "HSE06": 5.5}, "raises_the_upper_ends_levels_against_the_lowers_by_eV": {"r2SCAN": 0.29}}], "change_in_an_electrons_potential_energy": {"about": "In r²SCAN, with the dopant on that lowest site: the median over the other atoms in slices of 4 Å, against the deep atoms of Si.", "height_over_the_boundary_A": [-29, -25, -21, -18, -14, -10, -6, -2, 2, 6, 10, 14], "eV": [0.01, 0.01, 0.0, -0.01, -0.04, -0.12, -0.3, -0.54, -0.55, -0.56, -0.56, -0.56]}, "why_null": ["For r²SCAN's segregation energy from SiO₂, HSE06's segregation energy from SiO₂, r²SCAN's partition energy, HSE06's partition energy and the lower density's energy from SiO₂: such values for the interior of SiO₂ missed measurements by 2.5 eV or more, so the calculated energies in the oxide are given only in sites."], "structures": {"about": "Cartesian positions in Å, both relaxed in r²SCAN. The doped one has the lowest site at the interface, and began from PET-MAD's relaxed structure. Atoms count from 1.", "cell": [[6.668, 0.0, 0.0], [0.0, 9.4299, 0.0], [0.0, 0.0, 60.9979]], "boundary_z": 37.82, "held_atoms": [91, 92, 93, 94, 95, 96, 97, 98, 99, 100, 101, 102, 118, 120, 124, 126, 127, 128, 129, 130, 133, 145, 156, 165], "clean": ["Si 0.567 1.468 48.106", "Si 3.583 3.421 53.250", "Si 2.363 8.650 47.657", "Si 4.360 9.141 45.310", "Si 5.279 6.269 39.639", "Si 2.171 5.567 36.552", "Si 3.274 2.391 34.633", "Si 5.557 3.110 34.696", "Si 3.353 0.015 34.574", "Si 1.094 6.248 34.591", "Si 5.528 5.514 34.767", "Si 1.155 8.598 34.629", "Si 2.209 3.135 32.686", "Si 4.441 6.265 32.781", "Si 4.466 8.627 32.688", "Si 2.220 5.480 32.687", "Si 0.011 0.001 32.736", "Si 6.649 2.363 32.731", "Si 5.549 5.493 30.831", "Si 5.548 3.136 30.798", "Si 1.115 8.644 30.801", "Si 1.103 6.286 30.785", "Si 3.342 9.411 30.773", "Si 3.331 2.338 30.779", "Si 4.442 6.275 28.891", "Si 4.449 8.631 28.855", "Si 0.001 9.424 28.873", "Si 2.218 3.134 28.862", "Si 2.218 5.494 28.866", "Si 6.663 2.351 28.872", "Si 3.331 2.349 26.940", "Si 5.553 3.135 26.946", "Si 3.334 9.421 26.936", "Si 1.108 6.279 26.943", "Si 5.553 5.492 26.959", "Si 1.111 8.637 26.946", "Si 2.220 3.136 25.016", "Si 4.443 6.279 25.029", "Si 4.444 8.636 25.014", "Si 2.220 5.494 25.019", "Si 6.666 9.423 25.021", "Si 6.665 2.350 25.020", "Si 5.554 5.494 23.101", "Si 5.554 3.136 23.095", "Si 1.110 8.638 23.095", "Si 1.109 6.280 23.094", "Si 3.332 9.423 23.091", "Si 3.332 2.350 23.093", "Si 4.443 6.280 21.173", "Si 4.444 8.638 21.168", "Si 6.666 9.424 21.170", "Si 2.221 3.137 21.169", "Si 2.220 5.495 21.170", "Si 6.666 2.352 21.170", "Si 3.332 2.352 19.244", "Si 5.555 3.138 19.245", "Si 3.332 9.424 19.244", "Si 1.109 6.282 19.245", "Si 5.555 5.495 19.247", "Si 1.110 8.639 19.245", "Si 2.221 3.139 17.319", "Si 4.444 6.282 17.321", "Si 4.444 8.639 17.319", "Si 2.221 5.496 17.320", "Si 6.666 9.426 17.320", "Si 6.666 2.353 17.320", "Si 5.555 5.497 15.396", "Si 5.555 3.140 15.395", "Si 1.110 8.640 15.395", "Si 1.110 6.283 15.395", "Si 3.333 9.426 15.395", "Si 3.333 2.354 15.395", "Si 4.444 6.284 13.471", "Si 4.444 8.641 13.470", "Si 6.667 9.427 13.471", "Si 2.222 3.140 13.470", "Si 2.222 5.498 13.471", "Si 6.667 2.355 13.471", "Si 3.334 2.355 11.547", "Si 5.555 3.142 11.547", "Si 3.333 9.428 11.547", "Si 1.110 6.285 11.547", "Si 5.556 5.499 11.547", "Si 1.111 8.642 11.547", "Si 2.221 3.143 9.626", "Si 4.444 6.286 9.626", "Si 4.446 8.642 9.626", "Si 2.223 5.499 9.626", "Si 6.666 9.430 9.626", "Si 0.001 2.356 9.626", "Si 5.557 5.501 7.713", "Si 5.557 3.143 7.713", "Si 1.111 8.644 7.713", "Si 1.111 6.287 7.713", "Si 3.334 0.000 7.713", "Si 3.334 2.357 7.713", "H 4.857 5.996 6.500", "H 6.257 2.648 6.500", "H 0.411 9.139 6.500", "H 1.811 5.792 6.500", "H 4.034 8.935 6.500", "H 2.634 2.852 6.500", "Si 6.418 1.852 45.154", "Si 0.259 4.402 48.715", "Si 2.346 7.737 43.420", "Si 0.923 7.784 38.429", "Si 4.346 6.399 36.691", "Si 4.501 8.812 36.525", "Si 3.590 4.908 43.981", "Si 5.688 4.008 41.790", "Si 1.596 2.778 43.025", "Si 2.206 3.159 36.647", "Si 0.143 9.240 36.651", "Si 5.937 0.711 50.585", "Si 6.625 2.201 36.651", "Si 3.734 1.757 40.960", "Si 3.093 8.274 40.574", "Si 1.174 1.818 52.686", "Si 0.315 7.496 45.558", "Si 0.372 7.428 51.647", "Si 2.491 6.385 49.655", "Si 5.752 4.823 45.959", "Si 5.042 5.104 50.980", "Si 3.822 0.589 52.675", "Si 3.871 2.070 37.960", "H 0.418 1.732 53.941", "H 3.541 4.177 54.505", "H 4.339 8.832 53.365", "H 0.593 7.793 53.045", "O 2.201 0.548 52.576", "O 5.015 1.116 44.850", "O 0.981 3.002 48.362", "O 2.069 3.185 52.666", "O 5.935 1.126 49.021", "O 5.844 4.786 47.569", "O 6.095 4.271 50.087", "O 3.858 0.455 37.638", "O 2.616 3.622 43.957", "O 5.730 4.968 40.485", "O 2.706 6.184 43.600", "O 0.297 1.226 46.535", "O 1.432 5.500 48.815", "O 6.576 8.674 50.731", "O 1.759 0.462 48.503", "O 5.826 6.357 51.617", "O 5.037 2.548 41.501", "O 6.431 7.404 39.507", "O 0.169 1.768 51.427", "O 3.801 5.553 50.061", "O 0.154 5.900 45.423", "O 2.452 1.995 41.908", "O 3.427 9.274 46.617", "O 2.141 8.436 39.276", "O 6.182 3.418 45.329", "O 4.240 5.125 45.458", "O 4.500 4.187 52.180", "O 5.511 8.101 45.724", "O 1.756 6.862 51.020", "O 5.438 2.569 37.777", "O 0.974 8.060 44.201", "O 3.535 8.634 44.030", "O 4.030 6.973 40.387", "O 2.147 8.062 41.863", "O 1.219 7.853 46.839", "O 4.214 1.937 53.514", "O 4.800 4.745 42.921", "O 0.532 3.767 42.305", "O 4.002 0.166 40.816", "O 3.408 2.334 39.487", "O 2.989 7.616 48.728", "O 1.357 6.344 37.779", "O 4.891 5.794 38.137", "O 4.431 0.701 51.171", "O 0.819 1.691 43.951"], "doped": ["Si 0.563 1.468 48.103", "Si 3.583 3.421 53.251", "Si 2.360 8.650 47.649", "Si 4.355 9.143 45.301", "Si 5.282 6.256 39.633", "Si 2.173 5.573 36.526", "Si 3.079 2.344 34.599", "Sb 5.585 3.106 34.682", "Si 3.361 0.004 34.545", "Si 1.119 6.275 34.558", "Si 5.518 5.735 34.727", "Si 1.164 8.615 34.603", "Si 2.212 3.159 32.599", "Si 4.422 6.307 32.707", "Si 4.456 8.659 32.629", "Si 2.210 5.498 32.637", "Si 0.020 -0.036 32.682", "Si 6.721 2.298 32.506", "Si 5.543 5.506 30.772", "Si 5.528 3.155 30.687", "Si 1.113 8.637 30.734", "Si 1.098 6.284 30.722", "Si 3.330 9.427 30.709", "Si 3.326 2.348 30.702", "Si 4.432 6.283 28.832", "Si 4.441 8.638 28.795", "Si -0.010 9.430 28.815", "Si 2.205 3.144 28.794", "Si 2.212 5.497 28.804", "Si 6.658 2.355 28.784", "Si 3.321 2.353 26.876", "Si 5.540 3.142 26.870", "Si 3.323 9.426 26.878", "Si 1.098 6.287 26.885", "Si 5.544 5.498 26.900", "Si 1.100 8.643 26.888", "Si 2.209 3.142 24.955", "Si 4.433 6.284 24.971", "Si 4.434 8.641 24.957", "Si 2.210 5.499 24.962", "Si 6.656 9.428 24.963", "Si 6.656 2.355 24.951", "Si 5.545 5.499 23.042", "Si 5.545 3.142 23.030", "Si 1.100 8.642 23.038", "Si 1.100 6.285 23.037", "Si 3.323 9.428 23.033", "Si 3.323 2.355 23.033", "Si 4.436 6.285 21.115", "Si 4.435 8.642 21.110", "Si 6.658 9.428 21.112", "Si 2.212 3.142 21.109", "Si 2.212 5.499 21.112", "Si 6.658 2.356 21.108", "Si 3.325 2.356 19.185", "Si 5.548 3.142 19.184", "Si 3.326 9.429 19.185", "Si 1.103 6.286 19.187", "Si 5.548 5.500 19.189", "Si 1.103 8.643 19.187", "Si 2.216 3.142 17.260", "Si 4.439 6.286 17.263", "Si 4.438 8.643 17.261", "Si 2.215 5.500 17.262", "Si 6.661 9.429 17.261", "Si 6.661 2.357 17.260", "Si 5.551 5.500 15.337", "Si 5.551 3.143 15.335", "Si 1.105 8.643 15.336", "Si 1.106 6.286 15.336", "Si 3.329 9.429 15.335", "Si 3.328 2.357 15.335", "Si 4.441 6.286 13.411", "Si 4.441 8.644 13.411", "Si 6.664 9.429 13.411", "Si 2.219 3.143 13.410", "Si 2.218 5.500 13.411", "Si 6.663 2.357 13.410", "Si 3.332 2.357 11.487", "Si 5.553 3.143 11.487", "Si 3.331 9.430 11.487", "Si 1.108 6.286 11.487", "Si 5.554 5.500 11.488", "Si 1.109 8.643 11.488", "Si 2.220 3.144 9.565", "Si 4.443 6.287 9.566", "Si 4.445 8.643 9.566", "Si 2.222 5.500 9.566", "Si 6.665 9.430 9.566", "Si 0.000 2.356 9.566", "Si 5.557 5.501 7.652", "Si 5.557 3.143 7.652", "Si 1.111 8.644 7.652", "Si 1.111 6.287 7.652", "Si 3.334 0.000 7.652", "Si 3.334 2.357 7.652", "H 4.857 5.996 6.439", "H 6.257 2.648 6.439", "H 0.411 9.139 6.439", "H 1.811 5.792 6.439", "H 4.034 8.935 6.439", "H 2.634 2.852 6.439", "Si 6.414 1.853 45.150", "Si 0.256 4.402 48.711", "Si 2.343 7.737 43.411", "Si 0.933 7.742 38.427", "Si 4.330 6.450 36.693", "Si 4.509 8.840 36.511", "Si 3.590 4.908 43.974", "Si 5.682 3.999 41.786", "Si 1.592 2.776 43.019", "Si 2.256 3.176 36.671", "Si 0.167 9.192 36.655", "Si 5.937 0.712 50.586", "Si 6.769 2.118 36.830", "Si 3.732 1.751 40.963", "Si 3.099 8.262 40.565", "Si 1.174 1.818 52.686", "Si 0.311 7.498 45.548", "Si 0.372 7.428 51.647", "Si 2.488 6.386 49.652", "Si 5.750 4.824 45.955", "Si 5.040 5.105 50.979", "Si 3.822 0.589 52.675", "Si 3.929 2.086 37.977", "H 0.418 1.732 53.941", "H 3.541 4.177 54.505", "H 4.339 8.833 53.365", "H 0.593 7.793 53.045", "O 2.201 0.548 52.576", "O 5.010 1.120 44.843", "O 0.977 3.002 48.359", "O 2.069 3.185 52.666", "O 5.933 1.125 49.022", "O 5.842 4.787 47.565", "O 6.091 4.272 50.083", "O 3.880 0.481 37.633", "O 2.616 3.621 43.945", "O 5.713 4.937 40.465", "O 2.706 6.186 43.596", "O 0.288 1.227 46.533", "O 1.429 5.499 48.814", "O 6.576 8.675 50.733", "O 1.756 0.462 48.496", "O 5.826 6.357 51.617", "O 5.033 2.533 41.520", "O 6.454 7.371 39.523", "O 0.169 1.769 51.427", "O 3.799 5.556 50.061", "O 0.150 5.901 45.418", "O 2.443 1.986 41.901", "O 3.425 9.273 46.611", "O 2.157 8.406 39.258", "O 6.182 3.420 45.324", "O 4.237 5.121 45.452", "O 4.500 4.187 52.180", "O 5.506 8.102 45.710", "O 1.755 6.864 51.018", "O 5.520 2.542 37.857", "O 0.969 8.058 44.189", "O 3.528 8.640 44.021", "O 4.044 6.965 40.393", "O 2.147 8.056 41.851", "O 1.215 7.857 46.828", "O 4.214 1.937 53.514", "O 4.800 4.748 42.914", "O 0.529 3.765 42.297", "O 3.998 0.162 40.805", "O 3.424 2.345 39.491", "O 2.984 7.616 48.721", "O 1.355 6.300 37.779", "O 4.892 5.813 38.120", "O 4.431 0.702 51.171", "O 0.817 1.692 43.948"]}, "notes_on_the_results": {"warnings": ["At the interface r²SCAN puts Sb 0.12 eV lower in place of O, so the main values aren't those of its lowest site.", "In r²SCAN a site in the second atomic layer of Si is only 0.07 eV over the interface's lowest and gives a shift of −0.97 eV, so the shift hangs on which is taken.", "The doped cell has a partly filled band. So its step includes the band bending in Si by any carriers that balance the dopant's charge, and isn't a change in the band offset."]}, "run_times": ["r²SCAN relaxation in our DFT code, 40 runs (174 to 348 atoms): 93 to 1,591 s each on 16 vCPUs (AMD EPYC).", "search of the dopant's sites with the learned potential PET-MAD (174 atoms): 780 s on 16 vCPUs (AMD EPYC).", "r²SCAN single point in our DFT code, 29 runs (2 to 348 atoms): 4 to 441 s each on 16 vCPUs (AMD EPYC).", "r²SCAN single point in our DFT code, 4 runs (174 to 348 atoms): 289 to 797 s each on 32 vCPUs (AMD EPYC).", "HSE06 single point in our DFT code, 6 runs (174 atoms): 142 to 198 s each on 32 vCPUs (AMD EPYC).", "HSE06 single point in our DFT code, 5 runs (174 atoms): 288 to 406 s each on 60 vCPUs (Intel Xeon).", "HSE06 single point in our DFT code, 3 runs (2 to 174 atoms): 7 to 115 s each on 16 vCPUs (AMD EPYC).", "r²SCAN relaxation in our DFT code (348 atoms): 670 s on 32 vCPUs (AMD EPYC).", "r²SCAN band edges of a bulk crystal in our DFT code, 2 runs (2 atoms): 4 to 5 s each on 16 vCPUs (AMD EPYC).", "HSE06 band edges of a bulk crystal in our DFT code (2 atoms): 6 s on 16 vCPUs (AMD EPYC)."]}